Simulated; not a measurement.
{"formula": "NaCeGa4S8", "space_group": "Fddd", "property": "electric field gradients and quadrupole couplings", "method": {"name": "r²SCAN", "program": "dft", "known_error": "In our tests on 74 crystals, none a known magnet or with a U, 83 quadrupole couplings lay typically 10% from the measured ones, but small ones can be far off, and in four salts with nearly degenerate d orbitals Fe's Mössbauer splittings were mostly 1.6 to 3 times too large."}, "notes": ["The gradients are for atoms at rest. Vzz is the tensor's principal value of largest size. A coupling is the size of eQVzz/h, for the isotope's tabulated quadrupole moment Q (Stone, IAEA, INDC(NDS)-0833, 2021). A site's number counts its element's sites in the structure's order.", "Spin–orbit coupling is left out, which can move the gradients at and beside Ce. In our tests it moved some heavy elements' by next to nothing, and Bi's in Bi₂Se₃ by over half.", "The gradients are those of the magnetic state, whose order, uneven filling of the orbitals or slight distortion can give a site a gradient or an asymmetry that the structure's symmetry forbids. Where it makes a site's atoms differ, the largest is given. An NQR line leaves out the hyperfine field of that order, which would split it.", "The remaining notes are on the crystal's structure and ground state.", "r²SCAN leaves the 4f electron of trivalent Ce at the Fermi level, which can make an insulator a metal. A partly filled 4f shell has several states in r²SCAN, and a calculation can end in one that is up to 0.1 eV per atom above the lowest.", "Beside the open 4f shell of trivalent Ce, Eu or Yb, the gap in r²SCAN usually opens at the 4f levels, and was 4 to 8 times too narrow in our tests on five oxides.", "r²SCAN can choose the wrong magnetic order, or give one to a crystal that really has none."], "caution": "Some of these results are doubtful; see the notes after them.", "values": {"sites": {"Na": {"Vzz_1e21_V_per_m2": 0.27, "asymmetry": 0.75, "isotope": "23Na", "quadrupole_coupling_size_MHz": 0.678, "highest_NQR_line_MHz": 0.37}, "Ce1": {"Vzz_1e21_V_per_m2": null}, "Ce2": {"Vzz_1e21_V_per_m2": null}, "Ga1": {"Vzz_1e21_V_per_m2": -3.88, "asymmetry": 0.18, "Vzz_axis": "at 17° to its shortest bond (to S)", "isotope": "69Ga", "quadrupole_coupling_size_MHz": 16.0, "highest_NQR_line_MHz": 8.06}, "Ga2": {"Vzz_1e21_V_per_m2": -3.57, "asymmetry": 0.49, "Vzz_axis": "at 23° to its shortest bond (to S)", "isotope": "69Ga", "quadrupole_coupling_size_MHz": 14.7, "highest_NQR_line_MHz": 7.66}, "S1": {"Vzz_1e21_V_per_m2": -8.41, "asymmetry": 0.97, "isotope": "33S", "quadrupole_coupling_size_MHz": 14.1, "highest_NQR_line_MHz": 8.09}, "S2": {"Vzz_1e21_V_per_m2": -8.5, "asymmetry": 0.67, "isotope": "33S", "quadrupole_coupling_size_MHz": 14.3, "highest_NQR_line_MHz": 7.65}, "S3": {"Vzz_1e21_V_per_m2": -8.53, "asymmetry": 0.71, "isotope": "33S", "quadrupole_coupling_size_MHz": 14.3, "highest_NQR_line_MHz": 7.73}, "S4": {"Vzz_1e21_V_per_m2": 9.31, "asymmetry": 0.92, "isotope": "33S", "quadrupole_coupling_size_MHz": 15.6, "highest_NQR_line_MHz": 8.85}}}, "structure": {"origin_choice": 2, "cell": {"a": 12.19, "b": 20.309, "c": 20.409}, "sites": [["Na", "16g", 0.125, 0.125, 0.3719], ["Ce", "8a", 0.125, 0.125, 0.125], ["Ce", "8b", 0.125, 0.125, 0.625], ["Ga", "32h", 0.0854, 0.3049, 0.2504], ["Ga", "32h", 0.1245, 0.2611, 0.7522], ["S", "32h", 0.0026, 0.3436, 0.4972], ["S", "32h", 0.0033, 0.002, 0.0842], ["S", "32h", 0.0044, 0.0024, 0.5838], ["S", "32h", 0.0149, 0.0807, 0.7505]], "relaxed_in": "r²SCAN", "starting_structure": "a calculated one from the Materials Project"}, "ground_state": {"method": "r²SCAN", "program": "dft", "energy_above_hull_meV_per_atom": 0, "magnetic_order": "antiferromagnetic"}, "notes_on_the_results": {"notes": ["In 10²¹ V/m², Vzz comes out as −8.28 (asymmetry 0.97) at Ce1 and +7.38 (asymmetry 0.09) at Ce2. That isn't given as a value, since the f shell may be partly filled, and this calculation can't be relied on for which of its orbitals are filled.", "By Löwdin's projections, Ga1's p orbital along the axis of Vzz holds 0.57 electrons, and the two across it 0.55 each on average; Ga2's p orbital along the axis of Vzz holds 0.57 electrons, and the two across it 0.55 each on average. These counts move charge from anions to cations, so they compare only between sites with like neighbours, and to about 0.03 electron. In our tests an imbalance of under 0.2 electron followed the gradient poorly.", "Where the asymmetry is near 1, Vzz's sign and axis say little."]}, "run_times": {"this_property": ["r²SCAN single point with electric field gradients, with its SCF unconverged, 4 runs (112 atoms, 16 k-points, spin-polarised): 50 min to 2.6 h each on 16 vCPUs (AMD EPYC), summing to 6.8 h.", "r²SCAN single point with electric field gradients, 2 runs (112 atoms, 16 k-points, spin-polarised): 2.0 h each on 32 vCPUs.", "r²SCAN single point, with its SCF unconverged (112 atoms, 16 k-points, spin-polarised): 45 min on 16 vCPUs (AMD EPYC).", "r²SCAN single point (112 atoms, 16 k-points, spin-polarised): 58 min on 32 vCPUs (AMD EPYC).", "Together these used 280 vCPU-hours."]}}